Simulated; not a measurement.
{"formula": "Ce2PoO2", "space_group": "I4/mmm", "property": "electric field gradients and quadrupole couplings", "method": {"name": "r²SCAN", "program": "dft", "known_error": "In our tests on 74 crystals, none a known magnet or with a U, 83 quadrupole couplings lay typically 10% from the measured ones, but small ones can be far off, and in four salts with nearly degenerate d orbitals Fe's Mössbauer splittings were mostly 1.6 to 3 times too large."}, "notes": ["The gradients are for atoms at rest. Vzz is the tensor's principal value of largest size. A coupling is the size of eQVzz/h, for the isotope's tabulated quadrupole moment Q (Stone, IAEA, INDC(NDS)-0833, 2021).", "Spin–orbit coupling is left out, which can move the gradients at and beside Ce and Po. In our tests it moved some heavy elements' by next to nothing, and Bi's in Bi₂Se₃ by over half.", "We haven't compared a gradient at Po with measurement, so the known error doesn't cover it.", "The gradients are those of the magnetic state, whose order, uneven filling of the orbitals or slight distortion can give a site a gradient or an asymmetry that the structure's symmetry forbids. Where it makes a site's atoms differ, the largest is given. An NQR line leaves out the hyperfine field of that order, which would split it.", "The remaining notes are on the crystal's structure and ground state.", "One compound that might be among its lowest competing phases, Ce₅Po₃ (structure by analogy, space group Pnma, with 32 atoms in its primitive cell), went uncalculated, so the energy above the hull may be too low.", "Rough estimates, from structures that learned potentials relaxed, put some other structures of this formula higher, and DFT didn't calculate them.", "Nearly all the compounds of Po from which the hull is built are copies of like elements' compounds, so a missing competing phase is likelier than usual.", "r²SCAN leaves the 4f electron of trivalent Ce at the Fermi level, which can make an insulator a metal. A partly filled 4f shell has several states in r²SCAN, and a calculation can end in one that is up to 0.1 eV per atom above the lowest.", "Beside the open 4f shell of trivalent Ce, Eu or Yb, the gap in r²SCAN usually opens at the 4f levels, and was 4 to 8 times too narrow in our tests on five oxides.", "r²SCAN can choose the wrong magnetic order, or give one to a crystal that really has none."], "caution": "Some of these results are doubtful; see the notes after them.", "structure": {"cell": {"a": 4.119, "c": 13.153}, "sites": [["Ce", "4e", 0, 0, 0.3387], ["Po", "2a", 0, 0, 0], ["O", "4d", 0, 0.5, 0.25]], "relaxed_in": "r²SCAN", "starting_structure": "a guess, made by putting other elements into another crystal's structure, with its cell estimated from like compounds, by learned potentials and a fit to DFT's volumes"}, "values": {"sites": {"Ce": {"Vzz_1e21_V_per_m2": null}, "Po": {"Vzz_1e21_V_per_m2": -1.39, "asymmetry": 0.96}, "O": {"Vzz_1e21_V_per_m2": 0.35, "asymmetry": 0.92, "Vzz_axis": "at 65° to its shortest bond (to Ce)", "isotope": "17O", "quadrupole_coupling_size_MHz": 0.219, "highest_NQR_line_MHz": 0.059}}}, "ground_state": {"method": "r²SCAN", "program": "dft", "energy_above_hull_meV_per_atom": 0, "magnetic_order": "ferromagnetic", "kind_of_order_is_decided_in_this_method": false}, "notes_on_the_results": {"notes": ["In 10²¹ V/m², Vzz comes out as +7.02 (asymmetry 0.26) at Ce. That isn't given as a value, since the f shell may be partly filled, and this calculation can't be relied on for which of its orbitals are filled.", "By Löwdin's projections, O's p orbital along the axis of Vzz holds 1.64 electrons, and the two across it 1.62 each on average. These counts move charge from anions to cations, so they compare only between sites with like neighbours, and to about 0.03 electron. In our tests an imbalance of under 0.2 electron followed the gradient poorly.", "Where the asymmetry is near 1, Vzz's sign and axis say little.", "The remaining notes are on the crystal's structure and ground state.", "A distortion to a lower symmetry strains the crystal by up to 0.5% and shifts atoms by up to 0.03 Å, which is averaged out in the structure that is given."]}, "run_times": {"this_property": ["r²SCAN single point with electric field gradients (10 atoms, 200 k-points, spin-polarised): 1.8 min on 16 vCPUs (Intel Xeon).", "r²SCAN single point (10 atoms, 200 k-points, spin-polarised): 72 s on 16 vCPUs (Intel Xeon).", "Together these used 47 vCPU-minutes."]}}